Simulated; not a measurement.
{"title": "Selective deposition: MoCl₅ [molybdenum pentachloride] on a layer of the inhibitor Hthd [2,2,6,6-tetramethyl-3,5-heptanedione (enol)] on bare TiN(100)", "layer": {"each_molecule_binds_by": "Hthd → C₁₁H₁₉O₂* + ½ H₂", "molecules_in_the_full_cell": 3, "molecules_per_nm2": 1.7, "note": "The layer is taken as given here, whether or not it would form and last at a process's temperature."}, "notation": "A star marks what is bound to the surface, and an inhibitor's group is written as its formula in square brackets.", "series": [{"series": "Selective deposition: MoCl₅ [molybdenum pentachloride] on a layer of Hthd [2,2,6,6-tetramethyl-3,5-heptanedione (enol)] on each surface", "what_changes": "the surface"}, {"series": "Selective deposition: each precursor on a layer of Hthd [2,2,6,6-tetramethyl-3,5-heptanedione (enol)] on bare TiN(100)", "what_changes": "the precursor"}, {"series": "Selective deposition: MoCl₅ [molybdenum pentachloride] on a layer of each inhibitor on bare TiN(100)", "what_changes": "the inhibitor"}], "method": {"slab": "The slab was cut from the bulk crystal, with 4 atomic layers. The lowest 2 are held at the bulk's places. Its pattern was then repeated in a wider cell. Learned potentials proposed the layer's packing. For this record DFT relaxed all but the 80 held atoms of the slab's 256 (Ti₈₀C₃₃H₅₇N₈₀O₆), in a periodic cell of 13.36 by 13.36 Å at 90° (1.78 nm²) that is 27.5 Å high. Those atoms and that height are the full layer's.", "dft": "Plane-wave PAW DFT, with a cutoff of 540 eV (around which the plane waves fade out), a 2×2 mesh of k-points shifted from Γ by 0.5 and 0.5 of a step, Gaussian smearing of 0.2 eV and a dipole correction. Each gas is one molecule in a box, at the same cutoff. Structures were converged on r²SCAN+rVV10's own forces, to 0.05 eV/Å, or at worst 0.1, unless a doubt says otherwise, by our optimiser, in which a learned potential only chooses the next point. Each energy is then a single point with a search for lower electronic states, magnetic ones included. The values in optB88-vdW and rev-vdW-DF2 are such single points on r²SCAN+rVV10's structures, and not those methods' own minima or saddles.", "search": "The structures were proposed by the potential PET-MAD (PET-MAD-S 1.6, learned from r²SCAN without spin), with D3(BJ) added. For binding, the whole precursor was dropped on the layer from up to 40 starts, and the lowest were briefly annealed with the layer. A reaction's own start counts as bound too, unless the potential's way in to it has a hump that would hinder it. A lower start behind such a hump is noted, or listed as a reaction if it binds by over 1.8 eV. Each search's energies count from the lowest, in DFT, of a few forms of the layer alone, among them any lower one that it had itself made. These reactions were searched, unless a note says otherwise: the sort that is fastest on the clean face and up to two others, at the roomiest places that the layer leaves, and the likeliest of a few sorts of attack on the inhibitor. For each, the precursor was lowered into the layer from up to 40 starts, held with its bonds half made, and annealed. The lowest structures were climbed to saddles, or scanned along those bonds. Where the top was low, the precursor was also drawn back out by stages, to look for a higher point on its way in. DFT then converged the best path's top and its products, but didn't follow the path between them. A saddle has a negative curvature in DFT along the reacting bonds, and may have soft unstable motions besides. Where none was reached, the top is a structure that springs held, without the springs' energy, which can lie above or below the true saddle. Where the way in has a top too, the values are for the one whose free energy at 500 K is estimated to be higher, and each rate takes whichever is higher by its own method and temperature. A second learned potential also annealed some of the best structures, and its structure is used where DFT found that clearly lower. A lower pose or path, or another reaction altogether, may exist.", "states": "All of these are r²SCAN+rVV10's, unless a key names another method. An atom's number is its place in the cell, and a bonded neighbour is any atom within about 1.3 times the sum of the covalent radii, which at a saddle can be a mere contact. Energies count from the surface before the step, with any arriving gas far away. Atoms' moments are Hirshfeld's. The dipole is the whole cell's, and is positive where its positive end is on top. The room above a site is the mean distance to the inhibitors' nearest heavy atom from points 1.5, 3 and 4.5 Å above it, each counted up to 6 Å. Positions are those of the precursor and the atoms that hold it, with the vacuum along +z.", "rates": "Rates are by transition-state theory, from each named method's energies on r²SCAN+rVV10's structures, with a value for each temperature. The spread is the range of the methods' logarithms. rev-vdW-DF2 and optB88-vdW are close kin, so their agreement shows little. Gases are ideal, with their translation, rigid rotation, symmetry number and spin. Vibrations from the clean face are r²SCAN+rVV10's harmonic ones for the same sort of state without the inhibitor, so they leave out any entropy that crowding takes. Estimated vibrations come from a rule of ours, which turns a gas's rigid motions into soft vibrations and is fitted to calculated ones, so their prefactors are only typical ones. On 919 calculated states, most of them outside that fit, it misses the free energy's thermal part by 12% on average (about 13-fold in a rate at 280 °C), and by far more with bulky ligands, so it's shifted to match a like calculated state where there is one. Every site is taken to cover 0.2 nm², to match the calculated one, to ignore its neighbours and to trap each molecule that strikes it while it's empty. Desorption follows from that by detailed balance. “At once” marks a constant over kT/h, about 10¹³ s⁻¹, where this theory fails and no spread is given. A reaction's rate is how fast an unreacted site is converted for good, if that were its only reaction. A product can fall back until its by-product leaves, or until a further step uses it up, which is assumed to take a second. Only the time that a site spends unreacted is counted, so a rate can exceed that step's. The rate includes the wait for a molecule, so it can't exceed the collisions, and methods that all reach that limit may still differ on the barrier. Tunnelling, other conformers and a weakly bound molecule's free gliding are left out, so the spread isn't the whole error. These are single steps on an ideal face, and not rates of growth."}, "known_errors": ["This method's transition states missed our check against measurements: r²SCAN+rVV10 put 18 of 19, mostly of small molecules on silicon and metals, lower against the gas than experiments do, and was off by 0.38 eV on average (76% of their mean size, or 3.7 decades in a rate at 250 °C), and rev-vdW-DF2 by 0.30 eV (59%). A second check judged r²SCAN+rVV10's mean errors by pass marks that we fixed beforehand. Its measurements are mostly of small molecules, and its desorptions mostly of weakly bound ones, near 200 K. The 55 free-energy barriers to desorption from metals were 22% off, mostly too high, which passes, but is no better than guessing one value for all (rev-vdW-DF2 was 30% off, mostly too low, and misses). Without Au and Ag r²SCAN+rVV10's error is 32%, which would miss. The 31 on bare oxides and graphite were 18% off, which passes (rev-vdW-DF2 was 29% off, and misses). The 20 prefactors of desorption were 1.5 decades off, mostly too high, which only just passes, but is no better than guessing one value for all. The 16 free-energy barriers to a first reaction on metals were 26% off, mostly too low, which misses (rev-vdW-DF2 was 26% off, mostly too low, and misses). The 14 free-energy barriers to a layer's decomposition on metals were 51% off, mostly too high, which misses, and is no better than guessing one value for all (rev-vdW-DF2 was 50% off, and misses). The worst was four times too high, in a perfect layer that left its fragments no free site, and 3 more layers gave no value. The 10 chances that a precursor reacts at a collision were 4.2 decades off, too high in 8, which misses, and is no better than guessing one value for all (rev-vdW-DF2 was 4.0 decades off, too high in 8, and misses). About half of those references are our estimates from the dose that saturates a face, whereas the calculation is for its best site. The 12 chances that H₂ or CH₄ reacts at a collision with a metal were 1.6 decades off, too high in 12, which passes (rev-vdW-DF2 was 1.0 decades off, too high in 10, and passes). The 43 full layers' densities were 27% off, which misses. On metals the outcome was right for 42 of 43 molecules that react on heating, and 18 of 27 that leave whole, which misses. Another 5 of its slowest cases hadn't ended. No rate was checked for a precursor of Mo, Ru or Hf, on a native oxide, or for any precursor on a layer.", "The layer is one packing in a small periodic cell, on an ideal slab, and a missing molecule repeats in every cell. A real layer has a range of gaps, and boundaries and dirt, and can spread aside to make room. A co-reactant can also change it, as by hydrolysing a silane's remaining ligands. So these numbers don't say whether a real film grows. No barrier in a layer has been checked against a measurement.", "Forty cases on layers were searched again, from another seed and with twice the effort. In r²SCAN+rVV10, 76 bound states moved by 0.06 eV on average (5% of the binding), and three were lower by 0.2 to 0.9 eV. 126 reactions' tops moved by 0.15 eV (13% of their mean distance from the gas's level): 12 were lower by 0.2 to 1.3 eV, and 14 higher by 0.2 to 1.0. So the fastest rate at 250 °C moved over a hundredfold on 17 of 75 faces. Both searches share their potentials and their rules for sites, and can miss the same path.", "Outside the rates, energies are electronic ones, extrapolated to no smearing, with no zero-point, thermal or entropy terms and no spin–orbit coupling. They hold for this slab and coverage, and the slab's size wasn't varied for this case.", "These are calculated steps on ideal slabs, and no forecast of whether or where a film grows, even where the methods agree. A rule that we built on such steps called 22 of 50 published cases of selective deposition rightly (44%), where always saying “no selectivity” gets 25."], "on_the_full_layer": {"the_layer_alone": {"room_above_the_roomiest_site_Å": 2.8, "work_function_eV": 2.55, "dipole_e_Å": -0.02}, "binding": {"value": {"quantity": "adsorption energy of the whole precursor, which is negative where it binds", "eV": {"r²SCAN+rVV10": -5.58, "optB88-vdW": -4.96, "rev-vdW-DF2": -4.66}, "agreement": "The slab's 3 methods with dispersion agree on the sign, and span 0.92 eV, or 16% of r²SCAN+rVV10's value."}, "held_by": "bonding of its Cl to the face's Ti and bonding of its Mo to the face's N", "shortest_distances_Å": {"its Cl to the face's Ti": 2.37}, "height_of_its_Mo_above_the_undisturbed_layer's_highest_heavy_atom_Å": -3.3, "bader_charge_of_the_bound_molecule_e": -1.6}, "reactions": [{"sort": "scission of its Mo–Cl bond", "equation": "MoCl₅ → MoCl₄* + Cl*", "outcome": "Its products didn't keep their bonds as DFT relaxed them."}], "not_searched": ["No further reaction was searched, since in the learned potential the precursor reacts freely with the face itself."], "note_on_the_rates": "The bound precursor hardly leaves at these temperatures, so its metal is taken up however slowly it then reacts.", "rates": {"celsius": [250, 400, 550], "gas_pressure_Pa": 10, "log10_collisions_with_a_site_per_second": [4.1, 4.1, 4.0], "the_whole_molecule": {"vibrations": "estimated", "entropy_of_adsorption_J_per_mol_K_at_400_C_and_1_bar": -218, "desorption": {"log10_prefactor_per_second_at_400_C": 19.3, "arrhenius_activation_energy_eV_at_400_C": {"r²SCAN+rVV10": 5.49, "rev-vdW-DF2": 4.58, "optB88-vdW": 4.87}, "log10_rate_constant_per_second": {"r²SCAN+rVV10": [-33.7, -21.9, -14.4], "rev-vdW-DF2": [-24.8, -15.0, -8.8], "optB88-vdW": [-27.7, -17.2, -10.6], "spread": [8.9, 6.9, 5.6]}}, "log10_share_of_sites_taken_if_it_did_not_react": {"r²SCAN+rVV10": [0.0, 0.0, 0.0], "rev-vdW-DF2": [0.0, 0.0, 0.0], "optB88-vdW": [0.0, 0.0, 0.0], "spread": [0.0, 0.0, 0.0]}}}, "notes_on_the_results": {"doubts": ["No reaction with lasting products was found, which doesn't show that there is none."]}}, "on_the_layer_with_one_molecule_missing": {"doubts": ["Some of these results are doubtful; see the notes after them."], "the_layer_alone": {"room_above_the_roomiest_site_Å": 4.4, "work_function_eV": 2.61, "dipole_e_Å": -0.07}, "binding": {"doubts": ["Some of these results are doubtful; see the notes after them."], "value": {"quantity": "adsorption energy of the whole precursor, which is negative where it binds", "eV": {"r²SCAN+rVV10": -6.71, "optB88-vdW": -6.12, "rev-vdW-DF2": -5.81}, "agreement": "The slab's 3 methods with dispersion agree on the sign, and span 0.90 eV, or 13% of r²SCAN+rVV10's value."}, "held_by": "bonding of its Cl to the face's Ti and bonding of its Mo to the face's N", "shortest_distances_Å": {"its Cl to the face's Ti": 2.42}, "height_of_its_Mo_above_the_undisturbed_layer's_highest_heavy_atom_Å": -3.2, "bader_charge_of_the_bound_molecule_e": -1.59, "notes": ["optB88-vdW's values are less sure, since the program warned of the bound precursor and the layer alone (density in vacuum).", "rev-vdW-DF2's values are less sure, since the program warned of the bound precursor and the layer alone (density in vacuum)."], "notes_on_the_results": {"doubts": ["The program warned of the electronic state or energy of the bound precursor (density in vacuum)."]}}, "reactions": [{"sort": "scission of its Mo–Cl bond", "equation": "MoCl₅ → MoCl₄* + Cl*", "outcome": "DFT converged a saddle, which in the learned potential leads from the whole precursor to the products. On the way in between the inhibitors, the potential found no hump that lay above both its own top of the reaction and a level 1.1 eV under the gas.", "doubts": ["Some of these results are doubtful; see the notes after them."], "values": [{"quantity": "energy of the saddle, from the layer and the gas apart", "eV": {"r²SCAN+rVV10": -5.83, "optB88-vdW": -5.32, "rev-vdW-DF2": -4.97}, "agreement": "The slab's 3 methods with dispersion agree on the sign, and span 0.86 eV, or 15% of r²SCAN+rVV10's value."}, {"quantity": "barrier, from the bound precursor to the saddle", "eV": {"r²SCAN+rVV10": 0.88, "optB88-vdW": 0.79, "rev-vdW-DF2": 0.84}, "agreement": "The slab's 3 methods with dispersion span 0.09 eV, or 10% of r²SCAN+rVV10's value."}, {"quantity": "that top less the same reaction's on the clean face, each from its own reactants apart, in its own cell and at its own best site, which needn't be the same one", "eV": {"r²SCAN+rVV10": -0.2, "optB88-vdW": -0.26, "rev-vdW-DF2": -0.14}, "agreement": "The slab's 3 methods with dispersion agree on the sign, and span 0.12 eV, or 60% of r²SCAN+rVV10's value."}, {"quantity": "reaction energy with all the products on the surface, from the layer and the gas apart", "eV": {"r²SCAN+rVV10": -6.62, "optB88-vdW": -6.09, "rev-vdW-DF2": -5.78}, "agreement": "The slab's 3 methods with dispersion agree on the sign, and span 0.84 eV, or 13% of r²SCAN+rVV10's value."}], "notes": ["optB88-vdW's values are less sure, since the program warned of the reaction's top, the products on the surface and the layer alone (density in vacuum).", "rev-vdW-DF2's values are less sure, since the program warned of the reaction's top, the products on the surface and the layer alone (density in vacuum)."], "states": [{"state": "the reaction's top", "energy_eV": -5.83, "lengths_Å": {"Mo225–Cl226": 3.46, "Mo225–Ti130": 2.79, "Cl226–Ti130": 2.9}, "height_of_its_Mo_above_the_undisturbed_layer's_highest_heavy_atom_Å": -3.3, "bonded_neighbours_Å": {"Ti130": "N148 2.10, N160 2.11, N110 2.16, N154 2.16, N153 2.17, Cl226 2.90", "Mo225": "N153 2.21, Cl229 2.34, Cl227 2.41, Cl230 2.45, Cl228 2.46", "Cl226": "Ti125 2.49, Ti130 2.90"}, "bader_charges_e": {"Ti130": 1.78, "Mo225": 1.35, "Cl226": -0.69}, "moments_muB": {"cell": 0.77, "Ti130": -0.25, "Mo225": 1.29, "Cl226": 0.0}, "work_function_eV": 3.63, "dipole_e_Å": -1.11}, {"state": "the products on the surface", "energy_eV": -6.62, "lengths_Å": {"Mo225–Cl226": 5.13, "Mo225–Ti130": 2.9, "Cl226–Ti130": 3.98}, "height_of_its_Mo_above_the_undisturbed_layer's_highest_heavy_atom_Å": -3.5, "bonded_neighbours_Å": {"Ti130": "N148 2.09, N154 2.13, N160 2.14, N110 2.14, N153 2.17, Cl229 2.48", "Mo225": "N153 2.04, Cl229 2.39, Cl228 2.40, Cl230 2.43, Cl227 2.45", "Cl226": "Ti125 2.35"}, "bader_charges_e": {"Ti130": 1.86, "Mo225": 1.34, "Cl226": -0.68}, "moments_muB": {"cell": 0.96, "Ti130": -0.07, "Mo225": 1.09, "Cl226": 0.0}, "work_function_eV": 3.36, "dipole_e_Å": -0.83}], "positions_Å": {"the reaction's top": "N110 5.34 9.34 10.28; Ti125 4.03 12.02 12.37; Ti129 2.65 8.04 12.41; Ti130 5.33 9.43 12.44; Ti135 3.99 5.27 12.36; Ti136 6.72 6.70 12.40; N148 6.07 11.38 12.23; N153 4.68 7.35 12.39; N154 7.37 8.72 12.33; N160 3.31 10.02 12.24; Mo225 4.76 7.70 14.57; Cl226 4.58 11.16 14.64; Cl227 2.47 8.42 14.78; Cl228 7.03 6.79 14.81; Cl229 5.03 8.38 16.79; Cl230 4.09 5.36 14.82"}, "notes_on_the_results": {"doubts": ["The program warned of the electronic state or energy of the reaction's top (density in vacuum).", "The program warned of the electronic state or energy of the products on the surface (density in vacuum)."]}}], "not_searched": ["No further reaction was searched, since in the learned potential the precursor reacts freely with the face itself."], "note_on_the_rates": "The bound precursor hardly leaves at these temperatures, so its metal is taken up however slowly it then reacts.", "rates": {"celsius": [250, 400, 550], "gas_pressure_Pa": 10, "log10_collisions_with_a_site_per_second": [4.1, 4.1, 4.0], "the_whole_molecule": {"vibrations": "estimated", "entropy_of_adsorption_J_per_mol_K_at_400_C_and_1_bar": -218, "desorption": {"log10_prefactor_per_second_at_400_C": 19.3, "arrhenius_activation_energy_eV_at_400_C": {"r²SCAN+rVV10": 6.62, "rev-vdW-DF2": 5.72, "optB88-vdW": 6.03}, "log10_rate_constant_per_second": {"r²SCAN+rVV10": [-44.5, -30.3, -21.3], "rev-vdW-DF2": [-35.9, -23.6, -15.8], "optB88-vdW": [-38.8, -25.9, -17.7], "spread": [8.6, 6.7, 5.5]}}, "log10_share_of_sites_taken_if_it_did_not_react": {"r²SCAN+rVV10": [0.0, 0.0, 0.0], "rev-vdW-DF2": [0.0, 0.0, 0.0], "optB88-vdW": [0.0, 0.0, 0.0], "spread": [0.0, 0.0, 0.0]}}, "reactions": [{"equation": "MoCl₅ → MoCl₄* + Cl*", "note": "By r²SCAN+rVV10 at 250 °C its product mostly falls back, so its rate rests on the assumed further step, and would be higher if that is quicker.", "vibrations": "from the clean face and estimated", "over_its_transition_state_from_the_bound_molecule": {"log10_prefactor_per_second_at_400_C": 13.2, "arrhenius_activation_energy_eV_at_400_C": {"r²SCAN+rVV10": 0.94, "rev-vdW-DF2": 0.9, "optB88-vdW": 0.85}, "log10_rate_constant_per_second": {"r²SCAN+rVV10": [4.2, 6.2, 7.5], "rev-vdW-DF2": [4.6, 6.5, 7.7], "optB88-vdW": [5.0, 6.8, 8.0], "spread": [0.8, 0.6, 0.5]}}, "log10_reverse_rate_constant_per_second": {"r²SCAN+rVV10": [5.0, 6.7, 7.8], "rev-vdW-DF2": [4.9, 6.7, 7.8], "optB88-vdW": [5.3, 6.9, 8.0], "spread": [0.4, 0.2, 0.2]}, "log10_rate_of_first_reaching_its_product_per_site_per_second": {"r²SCAN+rVV10": [3.9, 4.1, 4.0], "rev-vdW-DF2": [4.0, 4.1, 4.0], "optB88-vdW": [4.1, 4.1, 4.0], "spread": [0.2, 0.0, 0.0]}, "log10_rate_per_site_per_second": {"r²SCAN+rVV10": [-0.8, -0.5, -0.3], "rev-vdW-DF2": [-0.4, -0.2, 0.0], "optB88-vdW": [-0.3, -0.1, 0.0], "spread": [0.5, 0.4, 0.3]}}]}, "notes_on_the_results": {"doubts": ["The program warned of the electronic state or energy of the layer alone (density in vacuum)."]}}, "run_times": ["annealing of the layer with the learned potential PET-MAD and D3(BJ), 2 runs (224 to 256 atoms): 528 to 1,101 s each on 16 vCPUs (Intel Xeon).", "search for the precursor's poses on the layer with the learned potential PET-MAD and D3(BJ), 2 runs (230 to 262 atoms): 1,423 to 2,587 s each on 16 vCPUs (AMD EPYC).", "search for the precursor's reaction in the layer with the learned potential PET-MAD and D3(BJ), 2 runs (230 to 262 atoms): 3,624 to 7,590 s each on 16 vCPUs (AMD EPYC).", "r²SCAN+rVV10 relaxation of a molecule in the DFT code, with the learned potential PET-MAD choosing the steps (6 atoms): 104 s on 8 vCPUs (AMD EPYC).", "r²SCAN+rVV10 single point of a molecule in the DFT code, with a search for lower electronic states (6 atoms): 59 s on 8 vCPUs (AMD EPYC).", "r²SCAN+rVV10 relaxation, with the learned potential PET-MAD choosing the steps, 6 runs (230 to 262 atoms): 592 to 2,509 s each on 32 vCPUs (AMD EPYC, Intel Xeon).", "anneals by molecular dynamics, and relaxations with a learned potential, and not DFT, 3 runs (230 to 262 atoms): 75 to 206 s each on one shared H100.", "r²SCAN+rVV10 relaxation, with the learned potential PET-MAD choosing the steps, 3 runs (224 to 256 atoms): 281 to 1,314 s each on 16 vCPUs (Intel Xeon).", "r²SCAN+rVV10 single point, with a search for lower electronic states, 2 runs (224 to 256 atoms): 2,251 to 3,748 s each on 16 vCPUs (Intel Xeon).", "r²SCAN+rVV10 single point, with a search for lower electronic states, 4 runs (230 to 262 atoms): 449 to 1,780 s each on 32 vCPUs (AMD EPYC, Intel Xeon).", "rev-vdW-DF2 single point, with a search for lower electronic states, 2 runs (224 to 256 atoms): 733 to 1,051 s each on 16 vCPUs (Intel Xeon).", "optB88-vdW single point, with a search for lower electronic states, 2 runs (224 to 256 atoms): 564 to 1,434 s each on 16 vCPUs (AMD EPYC, Intel Xeon).", "rev-vdW-DF2 single point of a molecule in the DFT code, with a search for lower electronic states (6 atoms): 35 s on 8 vCPUs (AMD EPYC).", "optB88-vdW single point of a molecule in the DFT code, with a search for lower electronic states (6 atoms): 36 s on 8 vCPUs (AMD EPYC).", "rev-vdW-DF2 single point, with a search for lower electronic states, 4 runs (230 to 262 atoms): 296 to 1,320 s each on 32 vCPUs (AMD EPYC, Intel Xeon).", "optB88-vdW single point, with a search for lower electronic states, 4 runs (230 to 262 atoms): 247 to 1,713 s each on 32 vCPUs (AMD EPYC, Intel Xeon).", "r²SCAN+rVV10 search for a saddle in the DFT code, with the learned potential PET-MAD choosing the steps (230 atoms): 1,378 s on 32 vCPUs (AMD EPYC)."]}